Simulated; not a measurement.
{"formula": "C14H8AgN5", "space_group": "C2/c", "property": "spin–orbit splittings at the band edges", "method": {"name": "r²SCAN with spin–orbit coupling", "program": "dft", "known_error": "In our tests on 11 semiconductors with no atom heavier than tellurium, r²SCAN's split-off energies were typically 5% under the measured ones (in Carrier and Wei, arXiv:cond-mat/0403409), while its gaps are usually too narrow, and its spin splittings have had only one test against measurement (Sakano et al., arXiv:1205.3005)."}, "notes": ["The bands, and so the gap, were made self-consistent with spin–orbit coupling, with no atom moved.", "The crystal has an inversion, which with time reversal keeps every level twofold, so no band's spins are split.", "Coordinates of k are in the reciprocal axes of the conventional cell.", "The remaining notes are on the crystal's structure and ground state.", "The gap in r²SCAN+rVV10 is typically 20 to 30% too narrow, by our tests."], "structure": {"cell": {"a": 7.148, "b": 16.856, "c": 9.928, "beta": 97.48}, "sites": [["Ag", "4e", 0, 0.0736, 0.25], ["C", "4e", 0, 0.7605, 0.25], ["C", "4e", 0, 0.8436, 0.25], ["C", "8f", 0.0608, 0.4285, 0.3156], ["C", "8f", 0.0978, 0.359, 0.3914], ["C", "8f", 0.145, 0.4982, 0.3695], ["C", "8f", 0.1601, 0.2802, 0.8101], ["C", "8f", 0.2185, 0.3621, 0.512], ["C", "8f", 0.2382, 0.0037, 0.5081], ["N", "4e", 0, 0.9126, 0.25], ["N", "8f", 0.1999, 0.0707, 0.4376], ["N", "8f", 0.2045, 0.1863, 0.1419], ["H", "8f", 0.0326, 0.303, 0.3588], ["H", "8f", 0.1239, 0.4457, 0.8171], ["H", "8f", 0.1715, 0.0499, 0.9648], ["H", "8f", 0.2523, 0.3091, 0.5718]], "relaxed_in": "r²SCAN+rVV10", "starting_structure": "a measured one from the Crystallography Open Database"}, "values": {"r²SCAN_gap_without_the_coupling_eV": 1.72, "r²SCAN_gap_with_the_coupling_eV": 1.71, "valence_top_at": "zone-boundary point k = (0.5, 0.5, 0)", "conduction_bottom_at": "zone-boundary point k = (0, 1, 0)", "valence_spin_splitting_meV": 0, "valence_spin_splitting_coefficient_α_eV_Å": 0, "conduction_spin_splitting_meV": 0, "conduction_spin_splitting_coefficient_α_eV_Å": 0}, "ground_state": {"method": "r²SCAN+rVV10", "program": "dft", "energy_above_hull_meV_per_atom": 308, "magnetic_order": "none"}, "notes_on_the_results": {"notes": ["Without the coupling, neither edge is a threefold level that lies clear of the other bands, so no split-off energy is given.", "The remaining notes are on the crystal's structure and ground state.", "Its volume ends 7% smaller than in the measured structure from which it began. The calculation leaves out thermal and zero-point expansion."]}, "run_times": {"this_property": ["r²SCAN single point, 2 runs (56 atoms): 14 s (24 k-points) and 23 s (80 k-points) on 16 vCPUs (AMD EPYC).", "r²SCAN single point with band energies, 2 runs (56 atoms, 24 k-points): 18 s (bands at 50 k-points) and 19 s (bands at 40 k-points) on 16 vCPUs (AMD EPYC).", "r²SCAN+SOC single point with band energies (56 atoms, 24 k-points, with a search for the band edges over many further k-points): 42 s on 16 vCPUs (AMD EPYC).", "Together these used 31 vCPU-minutes."]}}